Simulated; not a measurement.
{"formula": "Cr3C", "space_group": "Pnma", "property": "dilute substitutional solute", "of": {"solute": "Cu"}, "method": {"name": "r²SCAN supercell, relaxed in a fixed cell and corrected for its strain", "program": "dft", "known_error": "In pure non-magnetic metals, plain r²SCAN missed 22 measured heats of solution by 0.13 eV on average and up to 0.5, 32 changes of volume by 0.6 Å³ and up to 3.8, with transition metals' the worst, and 18 bindings with a vacancy by 0.07 eV and up to 0.2, and all three heats at saturation were 0.3 to 0.7 eV too high; no compound was checked; no magnet was checked in this functional."}, "notes": ["One atom of Cu took the place of one of Cr or C in a ferrimagnetic supercell of 96 atoms that repeats every 9.5 Å, and the atoms were relaxed in the fixed cell. Each of three unlike sites was calculated.", "An element's sites are numbered in the order in which the structure lists them.", "The remaining notes are on the crystal's structure and ground state.", "r²SCAN puts the magnetic metals Cr, Fe and Co too low in energy beside many of their compounds, so one that has been made can seem unstable, most of all where that element is among its competing phases.", "r²SCAN can give a metal moments that are too large, or that the real one lacks, and can choose the wrong order."], "values": {"replaces": "Cr", "site": ["Cr", "8d", 0.1764, 0.0571, 0.6594], "heat_of_solution_from_its_element_eV": 0.96, "chemical_potential_of_the_replaced_atom_for_that_heat_from_its_element_eV": 0.0, "heat_of_solution_at_saturation_eV": 0.96, "change_of_volume_Å3_per_solute_atom": 2.9}, "structure": {"cell": {"a": 5.195, "b": 6.581, "c": 4.56}, "sites": [["Cr", "4c", 0.0272, 0.25, 0.1538], ["Cr", "8d", 0.1764, 0.0571, 0.6594], ["C", "4c", 0.3744, 0.25, 0.9326]], "relaxed_in": "r²SCAN", "starting_structure": "a calculated one from the Materials Project"}, "ground_state": {"method": "r²SCAN", "program": "dft", "energy_above_hull_meV_per_atom": 113, "magnetic_order": "ferrimagnetic"}, "notes_on_the_results": {"notes": ["Its heat of solution on Cr2 is 0.96 eV, counted from fcc Cu (space group Fm-3m). By these energies the host lies above a mixture of other phases, and so can't grow in equilibrium. The conditions that those would set stand in for its growth, with a chemical potential, counted from the element at 0 K, of 0.00 eV for Cr. The heat would be 1.09 eV on Cr1 and 3.73 eV on C. None of the compounds of Cu that were calculated would form first in that growth, so the heat at saturation is the same. The higher the heat at saturation, the less dissolves. The host lies 113 meV per atom above its competing phases of other formulas, and is taken as level with them for the chemical potentials, which is a convention: setting them by the host and some of those phases could move a heat by many times that much.", "With the Cu on Cr2, relaxing moves the nearest atoms: 3 C by 0.11 Å outwards on average; 2 Cr by 0.02 Å inwards. The Cu ends 0.13 Å off the site, and as nearest neighbours has 3 C at 2.05 to 2.54 Å and 4 Cr at 2.45 to 2.53 Å. By the cell's stress and the host's bulk modulus, each atom of Cu would swell the crystal by 2.9 Å³, or 30% of a mean atom's volume. The Cu itself has next to no moment. The cell has a net moment of 1.42 μB.", "On Cr1 the Cu would change the volume by −0.3 Å³, and has 2 C at 2.05 to 2.08 Å and 2 Cr at 2.48 Å. On C it would change the volume by +12.5 Å³, and has 9 Cr at 2.23 to 2.60 Å.", "No site between the atoms was calculated. Each cell was relaxed again after the Cu had been pushed 0.3 Å off its place, so that no symmetry could hold it. That gained no more than 0.02 eV. A lower form may still have been missed. Zero-point motion and the entropy of vibrations are left out."]}, "run_times": {"this_property": ["Choice of a supercell: 2 s on 16 vCPUs (AMD EPYC).", "r²SCAN single point (16 atoms, 1,050 k-points, spin-polarised): 3.1 min on 16 vCPUs (AMD EPYC).", "r²SCAN single point, 10 runs (spin-polarised): from 2.5 min (16 atoms, 1,050 k-points) to 15 min (96 atoms, 175 k-points) on 16 vCPUs (AMD EPYC), summing to 53 min.", "r²SCAN single point (96 atoms, 175 k-points, spin-polarised): 22 min on 32 vCPUs (Intel Xeon).", "r²SCAN relaxation in a fixed cell, 9 runs (96 atoms, 18 k-points, spin-polarised): from 3.3 min (5 steps) to 7.8 min (8 steps) on 16 vCPUs (AMD EPYC), summing to 48 min.", "Together these used 40 vCPU-hours.", "Its runs, timed or not, include those on the perfect crystal, but not any shared ones behind its elements' energies and its competing phases."]}}